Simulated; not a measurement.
{"series": "Rh through openings in graphene", "what_changes": "the opening", "about": "These values are gathered from the members' own records, and the series may have further members that aren't given here. A pair of members is compared in the methods that have both. The methods disagree on it if two put it in opposite orders, each by more than any stated margin, and it's otherwise too close to tell if one is within that margin. Signs are counted likewise. A percentage is null where the mean size is within the margin. Agreement between methods doesn't show that they're right.", "quantities": [{"quantity": "the barrier for one neutral atom to pass through, from where it lands on the upper face (0 where it falls into the opening; a low one can hide a deep trap, as it leaves out the energy to get away), in eV", "methods_and_checks": ["Plane-wave PAW DFT in our DFT code, on a neutral, free-standing sheet. r²SCAN+rVV10 (in TaS₂ and NbS₂, rev-vdW-DF2) relaxed the minima and paths, which the learned potential PET-MAD-S 1.6 proposed, and the other functionals are single points at its structures. The barriers are unchecked, as we found no measured one for a metal's passage through a known opening. Against related measurements, mostly on supported sheets or bulk crystals, r²SCAN+rVV10 missed two of our marks. Taking a top under the free atom's energy plus 0.3 eV as passable, it gave 4 of 5 reported outcomes (3 of them inferred with DFT's help), but not the only one that was blocked, Au at bilayer silica. For K on graphene it gave a binding 46% (0.46 eV) stronger, and a height just over 7% lower, than those on graphite, against marks of 25% and 7%. It met our marks on 6 bond lengths in graphene's holes (1.2% off on average; 4 are EXAFS fits of N-doped carbon powders) and on adatoms' sites and magnetism (5 of 6 right, but not Co's site). The search can miss a lower path or minimum. A second one, with other random starts and twice the effort, moved 5 of 58 random cases' barriers by over 0.1 eV: one down by 0.4 eV (53%), and four up by 8 to 14%. Another learned potential led DFT to a barrier over 0.1 eV lower in 2 of 27 (by 4 to 5%), and to such a deeper minimum in 1 of 28 (by 7% of its binding). Cells about twice as large moved 10 barriers by 0.05 eV on average (1.5% of their mean, but 45% of the smallest), and their binding energies by up to 7%, though the cases that depend most on the k-mesh weren't among them. In 4 cases VASP, on the same structures, differed by up to 0.02 eV in the barrier (at most 8%) and up to 0.13 eV in the binding energy (29% of that one)."], "members": [{"member": "a 21.8° tilt boundary of pentagons and heptagons", "r²SCAN+rVV10": 5.42, "HSE06+rVV10": 6.08, "rev-vdW-DF2": 5.01, "RPBE": 4.89}, {"member": "no defect", "note": "In r²SCAN+rVV10 the cell's moment is 1 μB at the upper landing and 3 at the top, so the barrier assumes that the spin changes freely on the way.", "r²SCAN+rVV10": 8.46, "HSE06+rVV10": 9.33, "rev-vdW-DF2": 8.14, "RPBE": 7.94}, {"member": "a single C vacancy", "note": "In r²SCAN+rVV10 the opening holds the atom 6.7 eV more tightly than the perfect sheet does, so getting away costs more than passing.", "r²SCAN+rVV10": 3.77, "HSE06+rVV10": 4.0, "rev-vdW-DF2": 3.67, "RPBE": 3.86}, {"member": "a single C vacancy whose 3 rim atoms are replaced by N", "note": "In r²SCAN+rVV10 the cell's moment is 2 μB at the upper landing and 0 at the top, so the barrier assumes that the spin changes freely on the way. In r²SCAN+rVV10 the opening holds the atom 2.8 eV more tightly than the perfect sheet does, so getting away costs more than passing.", "r²SCAN+rVV10": 2.53, "HSE06+rVV10": 2.94, "rev-vdW-DF2": 2.08, "RPBE": 2.18}, {"member": "a divacancy", "note": "In r²SCAN+rVV10 the opening holds the atom 5.5 eV more tightly than the perfect sheet does, so getting away costs more than passing.", "r²SCAN+rVV10": 0.7, "HSE06+rVV10": 0.63, "rev-vdW-DF2": 0.71, "RPBE": 0.88}, {"member": "a divacancy rebuilt as three pentagons and three heptagons", "r²SCAN+rVV10": 3.34, "HSE06+rVV10": 3.7, "rev-vdW-DF2": 3.31, "RPBE": 3.67}, {"member": "a divacancy whose 4 rim atoms are replaced by N", "note": "From above the atom relaxes as far as it does from below, so no barrier was found on the way in. What holds it back is the depth of its minimum. In r²SCAN+rVV10 the opening holds the atom 5.9 eV more tightly than the perfect sheet does, so getting away costs more than passing.", "r²SCAN+rVV10": 0.0}, {"member": "a divacancy whose 4 rim atoms are replaced by N and O in turn", "note": "A trap lies on the path, out of which the atom has to climb about 1.6 eV in r²SCAN+rVV10, more than the barrier from above. A negative barrier means that those single points put the top's structure under the landing's, so that they show no barrier at that structure. In r²SCAN+rVV10 the opening holds the atom 2.6 eV more tightly than the perfect sheet does, so getting away costs more than passing.", "r²SCAN+rVV10": 0.01, "HSE06+rVV10": 0.07, "rev-vdW-DF2": -0.29, "RPBE": -0.06}, {"member": "a divacancy whose 4 rim atoms are replaced by O", "r²SCAN+rVV10": 1.75, "HSE06+rVV10": 1.94, "rev-vdW-DF2": 1.68, "RPBE": 1.5}, {"member": "a divacancy whose 4 rim atoms each carry one H", "note": "A trap lies on the path, out of which the atom has to climb about 0.9 eV in r²SCAN+rVV10, more than the barrier from above. In r²SCAN+rVV10 the opening holds the atom 1.5 eV more tightly than the perfect sheet does, so getting away costs more than passing.", "r²SCAN+rVV10": 0.4, "HSE06+rVV10": 0.61, "rev-vdW-DF2": 0.31, "RPBE": 0.32}, {"member": "a four-atom hole (one C and its three neighbours)", "note": "From above the atom relaxes as far as it does from below, so no barrier was found on the way in. What holds it back is the depth of its minimum. Another drop stopped further out, at a height of 1.8 Å and 2.7 eV higher in r²SCAN+rVV10, and the hop in from there wasn't climbed. In r²SCAN+rVV10 the opening holds the atom 3.9 eV more tightly than the perfect sheet does, so getting away costs more than passing.", "r²SCAN+rVV10": 0.0}, {"member": "a four-atom hole (one C and its three neighbours) whose 6 rim atoms each carry one H", "note": "In r²SCAN+rVV10 the opening holds the atom 1.5 eV more tightly than the perfect sheet does, so getting away costs more than passing.", "r²SCAN+rVV10": 0.4, "HSE06+rVV10": 0.4, "rev-vdW-DF2": 0.41, "RPBE": 0.41}, {"member": "a six-atom hole (one ring)", "note": "From above the atom relaxes as far as it does from below, so no barrier was found on the way in. What holds it back is the depth of its minimum. In r²SCAN+rVV10 the opening holds the atom 5.7 eV more tightly than the perfect sheet does, so getting away costs more than passing.", "r²SCAN+rVV10": 0.0}, {"member": "a six-atom hole (one ring) whose 6 rim atoms are replaced by N", "note": "From above the atom relaxes as far as it does from below, so no barrier was found on the way in. What holds it back is the depth of its minimum. In r²SCAN+rVV10 the opening holds the atom 3.1 eV more tightly than the perfect sheet does, so getting away costs more than passing.", "r²SCAN+rVV10": 0.0}, {"member": "a six-atom hole (one ring) whose 6 rim atoms are replaced by O", "r²SCAN+rVV10": 1.55, "HSE06+rVV10": 1.55, "rev-vdW-DF2": 1.7, "RPBE": 1.63}, {"member": "a six-atom hole (one ring) whose 6 rim atoms each carry one F", "note": "A trap lies on the path, out of which the atom has to climb about 4.1 eV in r²SCAN+rVV10, more than the barrier from above.", "r²SCAN+rVV10": 1.58, "HSE06+rVV10": 1.86, "rev-vdW-DF2": 1.5, "RPBE": 1.6}, {"member": "a six-atom hole (one ring) whose 6 rim atoms each carry one H", "r²SCAN+rVV10": 0.82, "HSE06+rVV10": 1.08, "rev-vdW-DF2": 0.84, "RPBE": 0.94}], "agreement": {"margin": 0.1, "all methods": {"on_each_member's_sign": {"agree": 12, "disagree": 0, "too_close_to_tell": 1}, "on_each_pair's_order": {"agree": 72, "disagree": 2, "too_close_to_tell": 4}}, "HSE06+rVV10 against r²SCAN+rVV10": {"on_each_member's_sign": {"agree": 12, "disagree": 0, "too_close_to_tell": 1}, "on_each_pair's_order": {"agree": 74, "disagree": 0, "too_close_to_tell": 4}, "mean_difference": 0.266, "mean_absolute_difference_as_percent_of_the_mean_size": 11.7, "mean_absolute_difference_in_changes_between_members_as_percent_of_their_mean_size": 11.6}, "rev-vdW-DF2 against r²SCAN+rVV10": {"on_each_member's_sign": {"agree": 12, "disagree": 0, "too_close_to_tell": 1}, "on_each_pair's_order": {"agree": 75, "disagree": 0, "too_close_to_tell": 3}, "mean_difference": -0.128, "mean_absolute_difference_as_percent_of_the_mean_size": 6.6, "mean_absolute_difference_in_changes_between_members_as_percent_of_their_mean_size": 8.1}, "RPBE against r²SCAN+rVV10": {"on_each_member's_sign": {"agree": 12, "disagree": 0, "too_close_to_tell": 1}, "on_each_pair's_order": {"agree": 73, "disagree": 1, "too_close_to_tell": 4}, "mean_difference": -0.0746, "mean_absolute_difference_as_percent_of_the_mean_size": 8.6, "mean_absolute_difference_in_changes_between_members_as_percent_of_their_mean_size": 11.9}}}, {"quantity": "the atom's binding energy in the deepest minimum that was found at the opening with the sheet's atoms in their places, from the free atom (positive where it binds), in eV", "methods_and_checks": ["Plane-wave PAW DFT in our DFT code, on a neutral, free-standing sheet. r²SCAN+rVV10 (in TaS₂ and NbS₂, rev-vdW-DF2) relaxed the minima and paths, which the learned potential PET-MAD-S 1.6 proposed, and the other functionals are single points at its structures. The barriers are unchecked, as we found no measured one for a metal's passage through a known opening. Against related measurements, mostly on supported sheets or bulk crystals, r²SCAN+rVV10 missed two of our marks. Taking a top under the free atom's energy plus 0.3 eV as passable, it gave 4 of 5 reported outcomes (3 of them inferred with DFT's help), but not the only one that was blocked, Au at bilayer silica. For K on graphene it gave a binding 46% (0.46 eV) stronger, and a height just over 7% lower, than those on graphite, against marks of 25% and 7%. It met our marks on 6 bond lengths in graphene's holes (1.2% off on average; 4 are EXAFS fits of N-doped carbon powders) and on adatoms' sites and magnetism (5 of 6 right, but not Co's site). The search can miss a lower path or minimum. A second one, with other random starts and twice the effort, moved 5 of 58 random cases' barriers by over 0.1 eV: one down by 0.4 eV (53%), and four up by 8 to 14%. Another learned potential led DFT to a barrier over 0.1 eV lower in 2 of 27 (by 4 to 5%), and to such a deeper minimum in 1 of 28 (by 7% of its binding). Cells about twice as large moved 10 barriers by 0.05 eV on average (1.5% of their mean, but 45% of the smallest), and their binding energies by up to 7%, though the cases that depend most on the k-mesh weren't among them. In 4 cases VASP, on the same structures, differed by up to 0.02 eV in the barrier (at most 8%) and up to 0.13 eV in the binding energy (29% of that one)."], "members": [{"member": "a 21.8° tilt boundary of pentagons and heptagons", "r²SCAN+rVV10": 1.88, "HSE06+rVV10": 1.65, "rev-vdW-DF2": 2.33, "RPBE": 1.54}, {"member": "no defect", "r²SCAN+rVV10": 1.39, "HSE06+rVV10": 1.27, "rev-vdW-DF2": 1.77, "RPBE": 0.9}, {"member": "a single C vacancy", "r²SCAN+rVV10": 8.13, "HSE06+rVV10": 7.94, "rev-vdW-DF2": 8.4, "RPBE": 7.42}, {"member": "a single C vacancy whose 3 rim atoms are replaced by N", "r²SCAN+rVV10": 4.19, "HSE06+rVV10": 4.01, "rev-vdW-DF2": 4.38, "RPBE": 3.35}, {"member": "a divacancy", "r²SCAN+rVV10": 6.88, "HSE06+rVV10": 6.49, "rev-vdW-DF2": 6.79, "RPBE": 5.51}, {"member": "a divacancy rebuilt as three pentagons and three heptagons", "r²SCAN+rVV10": 2.84, "HSE06+rVV10": 2.7, "rev-vdW-DF2": 3.17, "RPBE": 2.34}, {"member": "a divacancy whose 4 rim atoms are replaced by N", "r²SCAN+rVV10": 7.25, "HSE06+rVV10": 6.9, "rev-vdW-DF2": 7.54, "RPBE": 6.04}, {"member": "a divacancy whose 4 rim atoms are replaced by N and O in turn", "r²SCAN+rVV10": 4.0, "HSE06+rVV10": 3.79, "rev-vdW-DF2": 4.23, "RPBE": 2.68}, {"member": "a divacancy whose 4 rim atoms are replaced by O", "note": "In its deepest minimum the guest has opened a bond of the sheet, and pushed one O 1.7 Å from its site. That minimum still counts, as each atom keeps at least half of its bonds.", "r²SCAN+rVV10": 2.12, "HSE06+rVV10": 1.69, "rev-vdW-DF2": 2.3, "RPBE": 1.23}, {"member": "a divacancy whose 4 rim atoms each carry one H", "r²SCAN+rVV10": 2.91, "HSE06+rVV10": 2.41, "rev-vdW-DF2": 3.35, "RPBE": 2.28}, {"member": "a trivacancy", "r²SCAN+rVV10": 7.48, "HSE06+rVV10": 7.09, "rev-vdW-DF2": 7.69, "RPBE": 6.33}, {"member": "a four-atom hole (one C and its three neighbours)", "r²SCAN+rVV10": 5.31, "HSE06+rVV10": 4.86, "rev-vdW-DF2": 5.39, "RPBE": 4.06}, {"member": "a four-atom hole (one C and its three neighbours) whose 6 rim atoms each carry one H", "note": "In r²SCAN+rVV10 a minimum with an atom of the sheet out of its place lies 0.15 eV deeper.", "r²SCAN+rVV10": 2.88, "HSE06+rVV10": 2.57, "rev-vdW-DF2": 3.39, "RPBE": 2.35}, {"member": "a six-atom hole (one ring)", "r²SCAN+rVV10": 7.12, "HSE06+rVV10": 6.98, "rev-vdW-DF2": 7.91, "RPBE": 7.08}, {"member": "a six-atom hole (one ring) whose 6 rim atoms are replaced by N", "r²SCAN+rVV10": 4.53, "HSE06+rVV10": 4.08, "rev-vdW-DF2": 4.96, "RPBE": 4.0}, {"member": "a six-atom hole (one ring) whose 6 rim atoms are replaced by O", "r²SCAN+rVV10": 1.82, "HSE06+rVV10": 1.65, "rev-vdW-DF2": 2.2, "RPBE": 1.47}, {"member": "a six-atom hole (one ring) whose 6 rim atoms each carry one F", "note": "In r²SCAN+rVV10 a minimum with an atom of the sheet out of its place lies 2.52 eV deeper.", "r²SCAN+rVV10": 1.84, "HSE06+rVV10": 1.65, "rev-vdW-DF2": 2.13, "RPBE": 1.32}, {"member": "a six-atom hole (one ring) whose 6 rim atoms each carry one H", "r²SCAN+rVV10": 2.07, "HSE06+rVV10": 1.85, "rev-vdW-DF2": 2.49, "RPBE": 1.7}], "agreement": {"margin": 0.1, "all methods": {"on_each_member's_sign": {"agree": 18, "disagree": 0}, "on_each_pair's_order": {"agree": 139, "disagree": 6, "too_close_to_tell": 8}}, "HSE06+rVV10 against r²SCAN+rVV10": {"on_each_member's_sign": {"agree": 18, "disagree": 0}, "on_each_pair's_order": {"agree": 141, "disagree": 0, "too_close_to_tell": 12}, "mean_difference": -0.281, "mean_absolute_difference_as_percent_of_the_mean_size": 6.8, "mean_absolute_difference_in_changes_between_members_as_percent_of_their_mean_size": 5.5}, "rev-vdW-DF2 against r²SCAN+rVV10": {"on_each_member's_sign": {"agree": 18, "disagree": 0}, "on_each_pair's_order": {"agree": 142, "disagree": 2, "too_close_to_tell": 9}, "mean_difference": 0.321, "mean_absolute_difference_as_percent_of_the_mean_size": 8.0, "mean_absolute_difference_in_changes_between_members_as_percent_of_their_mean_size": 7.8}, "RPBE against r²SCAN+rVV10": {"on_each_member's_sign": {"agree": 18, "disagree": 0}, "on_each_pair's_order": {"agree": 140, "disagree": 4, "too_close_to_tell": 9}, "mean_difference": -0.724, "mean_absolute_difference_as_percent_of_the_mean_size": 17.5, "mean_absolute_difference_in_changes_between_members_as_percent_of_their_mean_size": 17.0}}}]}